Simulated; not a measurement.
{"formula": "Mg3TiPt4", "space_group": "P4/mmm", "property": "magnetic ground state among collinear orders", "method": {"name": "r²SCAN", "program": "dft", "known_error": "On metals with no moment on V to Ni or in an f shell in our tests, it told rightly whether a magnet has a net moment or is an antiferromagnet in 4 of 7, gave moments to 7 of 18 that have no magnetic order, and made weak magnets' moments several times too large. Its competing phases and elements may have used one too. Put on one zero, their energies agreed within 0.13 meV per atom in nine of ten, but about one magnetic run in fifty ended in another state."}, "notes": ["The moments are spins alone, and a site's is that within a sphere whose radius is about 0.4 of its atom's shortest bond.", "The values with spin–orbit coupling rest on a further run, with no atom moved and the spins started along c. All the others leave it out.", "The polarisation is averaged over about 0.1 eV.", "r²SCAN can give a metal moments that are too large, or that the real one lacks, and can choose the wrong order."], "caution": "Some of these results are doubtful; see the notes after them.", "values": {"magnetic_order": "ferromagnetic", "kind_of_order_is_decided_in_this_method": false, "net_moment_μB_per_formula_unit": 0.71, "magnetisation_T": 0.066, "site_moments_μB": {"Ti": 0.54}, "spin_polarisation_at_fermi_level_percent": 25, "with_spin_orbit": {"sizes_of_spin_moments_μB": {"Ti": 0.53}, "net_spin_moment_μB_per_formula_unit": 0.7}, "without_it_on_the_same_k_points": {"sizes_of_spin_moments_μB": {"Ti": 0.54}, "net_spin_moment_μB_per_formula_unit": 0.69}, "list_of_orders": [{"order": "parallel spins", "energy_meV_per_magnetic_atom": 0}, {"order": "spins opposed in none of the Ti–Ti pairs at 2.94 Å and all at 14.30 Å", "energy_meV_per_magnetic_atom": 1.1}, {"order": "spins opposed in 1/4 of the Ti–Ti pairs at 2.94 Å and all at 14.30 Å (0.4 μB on Ti)", "energy_meV_per_magnetic_atom": 28}, {"order": "spins opposed in 1/4 of the Ti–Ti pairs at 2.94 Å and none at 14.30 Å (0.4 μB on Ti)", "energy_meV_per_magnetic_atom": 28}]}, "structure": {"cell": {"a": 2.944, "c": 14.304}, "sites": [["Mg", "1a", 0, 0, 0], ["Mg", "2g", 0, 0, 0.2461], ["Ti", "1b", 0, 0, 0.5], ["Pt", "2h", 0.5, 0.5, 0.1236], ["Pt", "2h", 0.5, 0.5, 0.3774]], "relaxed_in": "r²SCAN", "starting_structure": "a calculated one from the Alexandria database"}, "ground_state": {"method": "r²SCAN", "program": "dft", "energy_above_hull_meV_per_atom": 10}, "notes_on_the_results": {"notes": ["By their coarse meshes of k-points, the list's energies can be several meV off.", "The magnetic order is undecided, since the lowest states are too close to rank with confidence. One of them has opposed spins and no net moment, and the values are for another.", "This is the lowest state found from ten collinear starts. The list's distances and energies, per Ti, are from rougher runs with fewer k-points, on the structure relaxed from parallel spins. With the full k-points, and relaxed only where that promised a gain, the best other state lies 1.3 meV per Ti higher. The list leaves out further states, from +33 up."]}}